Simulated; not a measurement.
{"subject": "Diffusion of one Cu adatom on Co(0001) with Ni in a quarter of its top layer", "series": ["Adatoms on Co(0001) with Ni in a quarter of its top layer, in which the adatom changes", "Cu adatoms on Co(0001), with a solute in a quarter of its top layer, in which the solute changes"], "substrate": "The cell has Co₆₀Ni₄ and one adatom, in 10.06 × 10.06 Å at 60°, and is 22.0 Å high. It was cut from the hcp crystal (a = 2.516 Å in RPBE, and r²SCAN+rVV10's c/a of 1.626), with close-packed rows along x, and its lowest 32 atoms are held. The added element's arrangement is a chosen model, p(2×2), and wasn't compared with others, such as mixed, clustered or misfitted ones. In RPBE the slab's moments of over 0.3 μB are all parallel. The clean slab was relaxed in each semilocal method, also from one random shake, which found nothing lower by over 0.02 eV. No other reconstruction was tried, whatever the real face does.", "method": {"RPBE": "Plane-wave PAW in the DFT code, with a cutoff of 420 eV (the middle of a smooth one), 3 × 3 k-points centred on Γ, Gaussian smearing of 0.15 eV extrapolated to zero, and a dipole correction. Spin is collinear, with a free moment. Each site and saddle is converged to 0.03 eV/Å on DFT's own forces, and each saddle's DFT curvature along its path is negative or nearly zero, unless a doubt says otherwise. Forces had an SCF tolerance of 1e-6 eV an atom, which is looser than the default. Each energy had the default, and the program's search for lower electronic states. In a magnetic slab that search keeps the order of the slab's moments.", "r²SCAN+rVV10": "Converged in the same way at its own lattice constant (-2.1%), with a cutoff of 510 eV. Its points began at RPBE's, and it had no search of its own for other sites or paths.", "search": "The learned potential PET-OMat-S v1.0.0, corrected to this case's 16 RPBE points, proposed the structures. From 10 unlike places it found 4 sites and traced 2 paths between sites, and 6 exchanges with one surface atom, of which DFT followed the lowest if it came within about 0.6 eV of the hops. Every energy here is DFT's, but which sites a saddle joins, and the stability of each point in other directions, rest on that corrected potential. An exchange that DFT didn't follow can still end far below the adatom's lowest site.", "left_out": "The energies have no zero-point or thermal part, and no spin–orbit coupling. The cell is neutral, and the surface has no defects but those named."}, "known_errors": ["No measurement on a strained, capped, alloyed or partly covered metal was compared. Against 87 measured barriers on flat faces, mostly of metals, r²SCAN+rVV10's median error is 26% (0.08 eV), more often too high than too low, which misses our mark of 20%. Between cases that share an adatom or a substrate and differ by over 0.1 eV, it has the right order in 169 of 186 pairs, with a mean error of 47% of the mean difference. The measurements have errors too, and those of different laboratories sometimes differ severalfold. On the 67 that all three have, the median errors are 25% in r²SCAN+rVV10, 26% in PBEsol and 19% in RPBE.", "Against 26 measured adsorption energies of metal atoms, nearly all on metals, r²SCAN+rVV10's median error is 26% (0.53 eV; always guessing the measured median gives 15%), and it binds too strongly in 21. That misses our mark of 10%.", "A harder search from other starts, begun on another potential, was made for 24 random cases of this sort. It changed none of 31 barriers by over 0.03 eV, and 2 more had a value in only one of the searches. Rearranged structures are only met by chance, and it met one over 0.1 eV below the usual search's lowest in 1 of those cases. In one its lowest site was 1.6 eV (20%) higher.", "In 15 random cases on flat metals, two more layers with a finer k-mesh and more vacuum changed barriers by a mean of 0.01 eV (2% of their mean size) and at most 0.03 eV, and adsorption energies by a mean of 0.04 eV (1% or less of their mean size) and at most 0.14 eV. In 1 case the larger cell gave no barrier. In one more the two cells' lowest sites were unlike structures, 2.8 eV apart.", "In 11 random cases on flat metals, a wider cell changed barriers by a mean of 0.01 eV (3% of their mean size) and at most 0.07 eV, and adsorption energies by a mean of 0.04 eV (1% of their mean size) and at most 0.11 eV. In one more the two cells' lowest sites were unlike structures, 1.1 eV apart."], "meanings": "An adsorption energy is from the clean slab and the free atom, and is negative where the atom binds. A barrier for hopping is the highest saddle on the lowest route that was found from the adatom's lowest site to a copy of it, less that site's energy. A structure counts as rearranged, and not as a site, if an atom of the slab has left its place, or if the adatom lies over 2 Å below where it would touch the slab from above (by covalent radii).", "energies_eV": {"barrier for hopping, in the easiest direction": {"RPBE": 0.072, "r²SCAN+rVV10": 0.077}, "adsorption energy": {"RPBE": -2.496, "r²SCAN+rVV10": -3.299}}, "rates_per_second": {"about": "At 25, 100, 250 and 400 °C, for crossing one copy of that saddle from the site that its barrier counts from, by transition-state theory with no tunnelling or recrossing. Every method takes RPBE's prefactors, which treat the adatom alone, on a held slab, as a quantum harmonic oscillator. The prefactors haven't been checked against measurements, and an error of 0.1 eV in a barrier changes a rate 49-fold at 25 °C and 5.6-fold at 400 °C.", "hopping, in the easiest direction": {"prefactor": "1.6e12, 1.6e12, 1.6e12, 1.6e12 (from vibrations of 2.2, 2.2 and 5.2 THz at the site, and 2.9 and 5.3 THz across the saddle)", "RPBE": "9.5e10, 1.7e11, 3.2e11, 4.5e11", "r²SCAN+rVV10": "7.8e10, 1.4e11, 2.8e11, 4.1e11"}}, "routes_in_RPBE": {"barrier for hopping, in the easiest direction": "Routes of this height span the whole plane. On the corrected potential one of them has 4 moves, of 1.4, 1.5, 1.5 and 1.4 Å, and advances by (-5.0, 0.0) Å."}, "sites_and_saddles_in_RPBE": {"lowest site": {"place": "an hcp hollow (above an atom of the second layer)", "nearest_neighbours_A": "3 Co at 2.44", "height_over_the_clean_slab's_outermost_atom_A": 1.9, "most_displaced_atom_of_the_slab": "Co, by 0.03 Å", "adatom's_Bader_charge_e": 0.0, "adatom's_Hirshfeld_moment_muB_along_the_top_layer's": 0.09, "change_in_the_work_function_eV": -0.38, "atoms_around_the_adatom_A": "Cu 0.00 0.00 0.00; Co -1.28 -0.74 -1.94; Co 0.00 1.48 -1.94; Co 1.28 -0.74 -1.94; Ni -2.51 1.45 -1.88; Ni 0.00 -2.90 -1.88; Ni 2.51 1.45 -1.88; Co 0.00 0.00 -3.91"}, "saddle of the hop": {"energy_over_the_lowest_site_eV": 0.072, "place": "a bridge", "nearest_neighbours_A": "1 Ni at 2.36, 1 Co at 2.37", "height_over_the_clean_slab's_outermost_atom_A": 1.93, "most_displaced_atom_of_the_slab": "Co, by 0.06 Å", "adatom's_Bader_charge_e": 0.02, "adatom's_Hirshfeld_moment_muB_along_the_top_layer's": 0.05, "change_in_the_work_function_eV": -0.39, "adatom's_rough_share_of_the_motion_along_the_path": 0.98, "atoms_around_the_adatom_A": "Cu 0.00 0.00 0.00; Ni 0.65 -1.16 -1.95; Co -0.65 1.09 -2.01; Co 1.86 1.04 -1.93; Co -1.86 -1.10 -1.92; Co 0.63 3.23 -1.97; Co -3.14 1.06 -1.97; Co 3.16 -1.12 -1.97; Co -0.63 -3.31 -1.97; Co -0.63 -0.40 -3.94"}, "other site 1": {"energy_over_the_lowest_site_eV": 0.01, "place": "an hcp hollow (above an atom of the second layer)", "nearest_neighbours_A": "1 Ni at 2.43, 2 Co at 2.44", "height_over_the_clean_slab's_outermost_atom_A": 1.92, "most_displaced_atom_of_the_slab": "Ni, by 0.02 Å", "adatom's_Bader_charge_e": 0.02, "adatom's_Hirshfeld_moment_muB_along_the_top_layer's": 0.08, "change_in_the_work_function_eV": -0.38, "atoms_around_the_adatom_A": "Cu 0.00 0.00 0.00; Ni 1.32 -0.76 -1.90; Co 0.05 1.44 -1.96; Co -1.23 -0.76 -1.96; Co -2.46 1.42 -1.94; Co 2.56 1.42 -1.95; Co 0.05 -2.93 -1.95; Co 0.05 -0.03 -3.92"}, "other site 2": {"energy_over_the_lowest_site_eV": 0.015, "place": "an fcc hollow (above no atom of the second layer)", "nearest_neighbours_A": "2 Co at 2.44, 1 Ni at 2.45", "height_over_the_clean_slab's_outermost_atom_A": 1.92, "most_displaced_atom_of_the_slab": "Co, by 0.03 Å", "adatom's_Bader_charge_e": 0.01, "adatom's_Hirshfeld_moment_muB_along_the_top_layer's": 0.04, "change_in_the_work_function_eV": -0.38, "atoms_around_the_adatom_A": "Cu 0.00 0.00 0.00; Co -0.07 -1.44 -1.97; Co 1.21 0.78 -1.97; Ni -1.33 0.77 -1.90; Co 2.44 -1.41 -1.95; Co -2.57 -1.42 -1.96; Co -0.06 2.94 -1.96; Co 1.20 -0.69 -3.94; Co -1.32 -0.69 -3.93"}}, "clean_surface": {"work_function_eV": {"RPBE": 4.71, "r²SCAN+rVV10": 5.04}, "top_layer's_d_band_centre_from_the_Fermi_level_eV": {"RPBE": {"Co": -1.4, "Ni": -1.58}}, "largest_Hirshfeld_moment_of_an_atom_muB": {"RPBE": 1.79, "r²SCAN+rVV10": 1.9}}, "free_atom": {"moment_muB": {"RPBE": 1.0, "r²SCAN+rVV10": 1.0}}, "run_times": ["r²SCAN+rVV10 relaxation of a bulk metal in the DFT code (2 atoms): 14 s on 8 vCPUs (AMD EPYC).", "r²SCAN+rVV10 relaxation of a clean slab (64 atoms): 323 s on 16 vCPUs (AMD EPYC).", "RPBE relaxation of a bulk metal in the DFT code (2 atoms): 13 s on 8 vCPUs (AMD EPYC).", "RPBE relaxation of a clean slab, 2 runs (64 atoms): 84 to 191 s each on 16 vCPUs (AMD EPYC).", "search for sites and paths on the learned potential PET-OMat-S v1.0.0 (65 atoms): 130 s on 8 vCPUs (AMD EPYC).", "RPBE single points that steer the search in the DFT code, 4 runs (65 atoms): 48 to 154 s each on 16 vCPUs (AMD EPYC, Intel Xeon).", "search for sites and paths on the learned potential PET-OMat-S v1.0.0, corrected to the DFT points so far, 3 runs (65 atoms): 87 to 157 s each on 8 vCPUs (AMD EPYC, Intel Xeon).", "RPBE points that settle a minimum, and its search for lower states, in the DFT code, 3 runs (65 atoms): 140 to 293 s each on 16 vCPUs (AMD EPYC, AMD EPYC 9755).", "RPBE points that settle a saddle, and its search for lower states, in the DFT code, 2 runs (65 atoms): 180 to 715 s each on 16 vCPUs (AMD EPYC 9R45, Intel Xeon).", "RPBE single point of a clean slab, with the search for lower states, in the DFT code (64 atoms): 215 s on 16 vCPUs (Intel Xeon).", "RPBE states of a free atom in the DFT code (1 atoms): 11 s on 8 vCPUs (AMD EPYC).", "RPBE single points for the adatom's vibrations in the DFT code, 2 runs (65 atoms): 305 to 317 s each on 16 vCPUs (AMD EPYC, Intel Xeon 6975P-C).", "r²SCAN+rVV10 single point of a clean slab, with the search for lower states, in the DFT code (64 atoms): 589 s on 16 vCPUs (AMD EPYC).", "r²SCAN+rVV10 states of a free atom in the DFT code (1 atoms): 30 s on 8 vCPUs (AMD EPYC).", "r²SCAN+rVV10 points that settle a minimum, and its search for lower states, in the DFT code, 3 runs (65 atoms): 334 to 665 s each on 16 vCPUs (AMD EPYC, Intel Xeon).", "r²SCAN+rVV10 points that settle a saddle, and its search for lower states, in the DFT code, 2 runs (65 atoms): 811 to 915 s each on 16 vCPUs (AMD EPYC 9755, Intel Xeon)."]}